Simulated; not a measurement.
{"step": "Ni(CH2CHCH2)2* → Ni(CH2CHCH2)* + CH2CHCH2*", "covered_by": "N(CH3)2*, 3 in the cell, or 2.6 a nm²", "face": "NiSi₂(111)", "about": "Part of a network of reactions for the thermal atomic layer deposition of NiSi2 on itself. The slab was cut from the crystal at rev-vdW-DF2's lattice (a = 5.437 Å), and is 10.9 Å thick, with its lowest 50% of atoms held and Si outermost. In rev-vdW-DF2 it had the lowest surface energy of 18 endings of 9 low-index faces that aren't polar, each in its smallest cell, at chemical potentials midway between those of the film's equilibria with its two neighbouring solids. In rev-vdW-DF2's tests of this slab with Cl, CO and an adatom, a finer k-mesh than the energies' moved an energy of adsorption by up to 0.02 eV (2.5%), a wider cell (where the site was the same) by 0.009 eV (1.1%), and more held layers by 0.01 eV (1.2%), where the percentages are of those energies' mean size.", "method": "Plane-wave PAW DFT in our DFT code. rev-vdW-DF2 made the structures and vibrations, from starts that learned potentials proposed, and r²SCAN+rVV10, optB88-vdW and RPBE are single points on those structures. optB88-vdW is close kin to rev-vdW-DF2, so their agreement shows little. RPBE has no dispersion, so it binds large fragments too weakly, to the slab and to each other. A star marks what is adsorbed. Energies are electronic, with no zero-point energy unless they say so. PET-MAD ran with D3 dispersion. The slab is Ni36Si72, with its lowest 54 atoms held, in a cell of 1.15 nm² by 27.5 Å, with a dipole correction. Its k-mesh is 2×2 shifted for structures and 3×3 shifted for energies, which are extrapolated from a Gaussian smearing of 0.2 eV. Each energy had a search for lower electronic states. rev-vdW-DF2's also tested for a magnet, and the other methods have spin only where it found one. In a bond or a structure the slab's atoms are marked (s) and the layer's (l), and z is from the slab's highest atom under the layer alone. Atoms count as bonded within 1.22 times the sum of their covalent radii plus 0.1 Å, and hollows of different stacking aren't told apart. Wavenumbers are with the slab held still, so by the reduced mass the stretch of a bond to one of its atoms is too low, by up to about half where that atom is much the lighter. The layer is held still too, so the stretch of a heavy atom's bond to one of its light atoms can be several times too low. The layer's copies are spectators, and whatever the equation names is added to them. Every structure has that same count, which stay whole on the slab but are arranged anew, and its energy is taken against the layer alone, as its own search arranged it, which needn't be the lowest way. What is added can squeeze the spectators into the rest of a small cell, which can cost more than on a wide face at this coverage. Only a metal atom that is added, bare or in a complex, may bond to spectators, and not if one of its ligands is their like. Any other bond to one counts as another species, and so as another step. Whether such a layer would form, or last at a process's temperature, isn't tested here. Each reactant and product is at its lowest found, in a cell of its own with the whole layer. But Ni(CH2CHCH2)2* was sought by landing the free molecule, so a lower form may lie behind a barrier. A path may pass through such a form, and the values still count from the given one.", "the_layer_alone_in_rev-vdW-DF2": {"copies_by_their_bonds": {"N to 1 Si": 3}}, "search": "The learned potential PET-MAD began 32 scans, tried tops in 112 further arrangements of the spectators, and refined the lowest. DFT tried 3 of its lowest paths, and a lower one may exist. Moves between sites, of the spectators too, are taken to be faster than the step.", "known_errors": ["Against 15 barriers of small molecules on Ru, Rh, Ir and NiAl, derived from measurements (three are those of functionals that match molecular beams, one of them RPBE), the mean absolute error was 0.41 eV (46% of the mean size) in rev-vdW-DF2, 0.50 (55%) in r²SCAN+rVV10, 0.35 (39%) in optB88-vdW and 0.16 (18%) in RPBE. On average rev-vdW-DF2 put the 7 from the gas 0.56 eV (77%) too low, the 5 splittings on the surface 0.29 eV (31%) too low and the 3 recombinations 0.28 eV (22%) too high. In rev-vdW-DF2, 29 differences between them of over 0.2 eV (0.87 on average) were 58% off, and 86% had the right sign. So rev-vdW-DF2 missed our pass mark (0.2 eV and 25%, with differences under 50% off and 85% right in sign). RPBE met it. Trends between faces are barely tested. No measured case had a halogen, a precursor or a large ligand, or was on Mo or a silicide.", "In all 26 whole reactions that were checked against tabulated enthalpies (of metal halides, carbonyls and RuO₄), all four methods put the way from the gaseous precursor to the film too far uphill, by a mean 1.6 to 1.9 eV a molecule (47% to 57% of the mean size). Their spread doesn't show this error, and how it's shared among the steps is unknown.", "That check is of clean faces. Among spectators only two values were checked, water's binding among O on Ru and CO's barrier to burning among O on Rh (with 0.44 of a layer, against the measured 0.5), and the mean absolute error was 0.18 eV (20% of the mean size) in rev-vdW-DF2, 0.33 (37%) in r²SCAN+rVV10, 0.18 (21%) in optB88-vdW and 0.27 (30%) in RPBE. These are too few for a pass.", "A lower arrangement may exist. A fragment that is no step's reactant has seldom had such a start.", "Of 161 random states and tops on covered faces, a search twice as long from another seed found one lower by over 0.1 eV for 29 (18%), by 1.12 eV at most, and only a higher one for 25. It found one for 1 of the 2 that had none.", "In 14 random cases with no spin in the narrower cells, VASP's r²SCAN+rVV10 gave the saddles' heights over their two ends within 0.008 eV of this program's on average (1.0% of their mean size), and 0.04 eV at worst."], "outcome": "The top is a saddle that was converged on DFT's forces, with a negative curvature along its mode. DFT relaxations from its two sides gave the structures before and after it. Those could stop at 0.05 eV/Å, so either may be a shelf and no true minimum.", "top_above_the_reactants_eV": {"covered": {"rev-vdW-DF2": 0.31, "r²SCAN+rVV10": 0.26, "optB88-vdW": 0.32, "RPBE": 0.24, "range": "0.08 eV, 28% of their mean size (0.06 eV without RPBE)"}, "clean": {"rev-vdW-DF2": 0.17, "r²SCAN+rVV10": 0.15, "optB88-vdW": 0.15, "RPBE": 0.08}}, "top_above_the_free_molecule_eV": {"covered": {"rev-vdW-DF2": -1.82, "r²SCAN+rVV10": -2.1, "optB88-vdW": -1.96, "RPBE": 0.39, "range": "2.49 eV, 159% of their mean size (0.28 eV without RPBE)", "signs": "differ, but only by RPBE's"}, "clean": {"rev-vdW-DF2": -2.73, "r²SCAN+rVV10": -3.03, "optB88-vdW": -2.83, "RPBE": -1.44}}, "rise_of_the_top_from_the_clean_face_eV": {"rev-vdW-DF2": 0.91, "r²SCAN+rVV10": 0.93, "optB88-vdW": 0.88, "RPBE": 1.84, "range": "0.96 eV, 84% of their mean size (0.05 eV without RPBE)", "signs": "agree"}, "entrance": "PET-MAD pressed the molecule through the layer onto the slab and lifted it off in several ways, and DFT relaxed only the highest point of the lowest one or two, with the height of its centre held and springs that keep its bonds from stretching far, which can raise it. A point whose layer then moved by over 0.8 Å is passed over, so the easiest way in may be lower. It lay 5.4 Å from the slab, and at -0.18 eV against the free molecule in rev-vdW-DF2. So no clear barrier over the gas was seen, but the potential may hide one further in. The layer moved by up to 0.3 Å in that relaxation, so a point further in may lie higher.", "rates": {"about": "By transition-state theory, at kT/h over the highest in free energy of the top and the two sides, with no tunnelling, diffusion or count of equivalent paths. Where two fragments meet, a constant is per site, and is to be multiplied by both coverages. The adsorbate's atoms vibrate harmonically on a rigid slab, with imaginary modes and those under 50 cm⁻¹ raised to that, which understates the entropy of what is loosely bound. They leave out the layer's own vibrations and the entropy of its arrangements. The products apart have no energy here, so no rise to them is counted.", "°C": [200, 300, 400], "forward": {"rev-vdW-DF2_zero_point_change_to_the_top_eV": 0.0, "rev-vdW-DF2_prefactor_over_the_top_at_300_°C_per_s": "1.1e+13", "log10_rate_constant_per_s": {"rev-vdW-DF2": [9.7, 10.4, 10.8], "r²SCAN+rVV10": [10.2, 10.8, 11.1], "optB88-vdW": [9.6, 10.3, 10.7], "RPBE": [10.4, 10.9, 11.3], "range": [0.8, 0.6, 0.6], "range_without_RPBE": [0.6, 0.5, 0.4]}}, "from_the_gas": {"about": "Of an ideal gas that is trapped at every collision, and then either leaves or takes this step, on 15 sites a nm². It assumes a free way to where the path begins, which may be a ready hole in the layer, so the real chance may be orders of magnitude lower.", "collisions_per_site_and_s_at_10_Pa": [6800.0, 6200.0, 5700.0], "log10_chance_per_collision_if_the_way_in_is_free": {"rev-vdW-DF2": [0.0, 0.0, 0.0], "r²SCAN+rVV10": [0.0, 0.0, 0.0], "optB88-vdW": [0.0, 0.0, 0.0], "RPBE": [-11.0, -10.0, -9.3], "range": [11.0, 10.0, 9.3], "range_without_RPBE": [0.0, 0.0, 0.0]}}}, "in_rev-vdW-DF2": {"apart": {"Ni(CH2CHCH2)2*": "Ni to 1 Ni and 2 Si; C to 1 Si (×2)"}, "along_the_path": {"before": {"eV_against_the_top_on_the_structures_mesh": -0.06, "parting_Ni1–C2_Å": 2.15, "bonded": "Ni to 1 Ni and 2 Si; C to 1 Si (×2)"}, "top": {"eV_against_the_top_on_the_structures_mesh": 0.0, "parting_Ni1–C2_Å": 2.5, "bonded": "Ni to 1 Ni and 3 Si; C to 1 Si (×2)"}, "after": {"eV_against_the_top_on_the_structures_mesh": -0.63, "parting_Ni1–C2_Å": 4.49, "bonded": "Ni to 3 Ni and 4 Si; C to 1 Si (×2)"}}, "at_the_top": {"bonds_to_the_slab_Å": {"Ni1–Si(s)": [2.3, 2.31, 2.83], "Ni1–Ni(s)": [2.52], "C7–Si(s)": [1.97], "C10–Si(s)": [1.91]}, "own_bonds_Å": {"C2–C5": 1.36, "C5–C7": 1.48, "Ni1–C13": 2.13, "C10–C13": 1.5, "Ni1–C15": 2.06, "C13–C15": 1.39}, "bader_charge_e": -1.23, "bader_charges_e": {"Ni1": 0.1, "C2": -0.1, "C5": -0.03, "C7": -0.57, "C10": -0.62, "C13": -0.09, "C15": -0.14}, "work_function_eV": {"the_layer_alone": 3.94, "with_it": 3.68}, "wavenumbers_cm-1": "74i 91 108 138 147 154 168 176 181 227 273 333 402 412 422 462 541 675 681 704 717 853 865 885 920 924 954 1002 1029 1068 1097 1159 1188 1246 1284 1362 1377 1383 1411 1488 1563 2967 2971 3016 3027 3028 3030 3057 3082 3122 3127", "to_the_nearest_spectators_Å": ["H14–H(l) 1.91", "H6–H(l) 2.06", "H11–H(l) 2.07"], "structure_Å": "Ni1 0.00 0.00 1.16; C2 -0.55 -1.75 2.86; H3 0.11 -1.25 3.56; H4 -0.21 -2.72 2.48; C5 -1.83 -1.35 2.68; H6 -2.16 -0.43 3.16; C7 -2.84 -2.12 1.91; H8 -2.53 -3.18 1.87; H9 -3.84 -2.07 2.37; C10 2.73 1.44 1.74; H11 2.87 2.46 2.13; H12 3.66 0.89 1.94; C13 1.56 0.77 2.39; H14 1.80 -0.12 2.99; C15 0.34 1.40 2.62; H16 0.21 2.43 2.28; H17 -0.33 1.07 3.42; Si(s) 0.70 0.44 -1.55; Ni(s) -1.23 -0.69 -0.93; Si(s) 0.69 -1.80 -0.11; Si(s) -1.22 1.51 -0.08; Si(s) -3.11 -1.78 -0.01; Si(s) 2.65 1.56 -0.16; H(l) 2.27 -1.85 2.33; H(l) -3.45 0.44 1.81; H(l) 1.82 3.83 3.28"}}, "notes": ["In RPBE the reactant lies above the free molecule at this structure, so barriers and rates from that state mean little there."], "run_times": ["a search for a fragment's layers with the learned potential PET-MAD (189 atoms): 6,676 s on 16 vCPUs (AMD EPYC).", "anneals by molecular dynamics, and relaxations with a learned potential, and not DFT (135 atoms): 94 s on one shared H100.", "relaxations with a learned potential, and not DFT (135 atoms): 1 s on one shared H100.", "rev-vdW-DF2 relaxation of a slab in our DFT code, 4 runs (135 atoms): 136 to 416 s each on 16 vCPUs (AMD EPYC).", "rev-vdW-DF2 single point on a slab in our DFT code, with a search for lower electronic states, 3 runs (135 to 152 atoms): 31 to 460 s each on 16 vCPUs (AMD EPYC, Intel Xeon).", "a search for a fragment's poses with the learned potential PET-MAD (125 atoms): 778 s on 16 vCPUs (AMD EPYC).", "a search for a step's saddles with the learned potential PET-MAD, 2 runs (125 to 152 atoms): 1,961 to 3,597 s each on 16 vCPUs (AMD EPYC).", "a search for a fragment's poses among spectators with the learned potential PET-MAD (152 atoms): 1,899 s on 16 vCPUs (AMD EPYC).", "rev-vdW-DF2 search for a saddle and its ends in our DFT code, with the learned potential PET-MAD choosing the steps (152 atoms): 1,477 s on 16 vCPUs (Intel Xeon).", "r²SCAN+rVV10 single point on a slab in our DFT code, with a search for lower electronic states, 2 runs (135 to 152 atoms): 149 to 597 s each on 16 vCPUs (AMD EPYC, Intel Xeon).", "optB88-vdW single point on a slab in our DFT code, with a search for lower electronic states, 2 runs (135 to 152 atoms): 60 to 108 s each on 16 vCPUs (AMD EPYC, Intel Xeon).", "RPBE single point on a slab in our DFT code, with a search for lower electronic states, 2 runs (135 to 152 atoms): 40 to 90 s each on 16 vCPUs (AMD EPYC).", "rev-vdW-DF2 force constants of an adsorbate by finite differences in our DFT code, 3 runs (152 atoms): 1,048 to 1,328 s each on 16 vCPUs (Intel Xeon)."]}